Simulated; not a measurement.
{"formula": "Na2Pu2TiSe6", "space_group": "C2/m", "property": "band gap", "method": {"name": "HSE06, without phonons or spin–orbit coupling", "program": "dft", "known_error": "We have no test on such magnets, and in our tests on four magnetic dioxides of actinides HSE06 missed the measured gap by 0.3 eV on average."}, "notes": ["The least direct gap is taken within one spin.", "HSE06 with spin–orbit coupling isn't set up here for magnets.", "Spin–orbit coupling, which is left out, splits a partly filled f shell, and may change this gap markedly.", "Coordinates of k are in the reciprocal axes of the conventional cell.", "The remaining notes are on the crystal's structure and ground state.", "A partly filled 5f shell has several states in r²SCAN, and a calculation can end in one that is up to 0.1 eV per atom above the lowest, with another gap and another ranking of the magnetic orders.", "r²SCAN puts the filled 5f levels of plutonium too high and the empty ones too low, which can close a gap, and then makes its magnetic order unreliable.", "r²SCAN+rVV10 can give a metal moments that are too large, or that the real one lacks, and can choose the wrong order."], "caution": "The crystal's structure or ground state is in some doubt; see the notes after the results.", "structure": {"cell": {"a": 7.099, "b": 11.981, "c": 7.198, "beta": 109.48}, "sites": [["Na", "4g", 0, 0.1729, 0], ["Pu", "4h", 0, 0.3332, 0.5], ["Ti", "2c", 0, 0, 0.5], ["Se", "4i", 0.2231, 0, 0.2778], ["Se", "8j", 0.2311, 0.1521, 0.7268]], "relaxed_in": "r²SCAN+rVV10", "starting_structure": "a calculated one from the Alexandria database"}, "values": {"band_gap_eV": 0.8, "gap_type": "indirect", "valence_top_at": "Γ", "conduction_bottom_at": "zone-boundary point k = (0, 1, 0)", "least_direct_gap_eV": 1.16, "least_direct_gap_at": "Γ", "band_gap_with_spin_orbit_eV": null}, "ground_state": {"method": "r²SCAN+rVV10", "program": "dft", "energy_above_hull_meV_per_atom": 62, "band_gap_eV": 0.0, "band_gap_with_spin_orbit_eV": 0.0, "magnetic_order": "ferromagnetic", "kind_of_order_is_decided_in_this_method": false}, "notes_on_the_results": {"notes": ["Both edges belong to the majority spin.", "The structure was relaxed as a metal's, since r²SCAN+rVV10 leaves it no gap.", "The remaining notes are on the crystal's structure and ground state.", "The ground state's moments on plutonium are the spins alone, without the orbital moments that spin–orbit coupling brings. The real moments on plutonium, and their order, may be quite different, or they may vanish.", "The magnetic order is undecided, since the lowest states are too close to rank with confidence.", "The ground state's bands, in r²SCAN+rVV10, touch or overlap only slightly, and that functional can close a real gap.", "Spin–orbit coupling takes the ground state's density of states at the Fermi level from 0.04 to 0.10 per eV per atom."]}, "run_times": {"this_property": ["HSE06 single point with band energies (11 atoms, 63 k-points, bands at 5 k-points, spin-polarised): 27 min on 16 vCPUs (Intel Xeon).", "HSE06 single point with band energies (11 atoms, 63 k-points, bands at 5 k-points, spin-polarised): 8.8 min on 32 vCPUs (Intel Xeon).", "PBEsol+U single point, 2 runs (11 atoms, 8 k-points, spin-polarised): 40 to 81 s each on 4 vCPUs (Intel Xeon).", "PBEsol+U search for the lowest filling of the orbitals (11 atoms, 8 k-points, spin-polarised, light settings): 88 s on 4 vCPUs (Intel Xeon).", "Together these used 12 vCPU-hours."]}}